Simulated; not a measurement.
{"formula": "AgH3F4", "space_group": "R-3c", "property": "Bader charges", "method": {"name": "r²SCAN, with Bader's analysis of the density", "program": "our DFT code", "known_error": "In our tests on over 100 crystals, our DFT code's and VASP's mean charges of an element differed by 0.01 e in the median, and by about 0.3 e at most, in perchlorates, where our DFT code's match a calculation with all the electrons."}, "notes": ["A Bader charge is not an oxidation state: in a salt it's usually smaller, and in an alloy it also counts how the atoms share the space.", "Our own script averages the atoms' charges, and gives any maximum of the density on a bond between two like atoms of a non-metal or metalloid to those atoms.", "The remaining notes are on the crystal's structure and ground state.", "r²SCAN puts Cu's and Ag's filled d levels too high, so such a compound's gap is typically 1 to 2 eV too narrow, and can close."], "caution": "The crystal's structure or ground state is in some doubt; see the notes after the results.", "values": {"mean_charges_e": {"Ag": 0.84, "H": 0.75, "F": -0.77}, "mean_basin_volumes_Å3": {"Ag": 19.1, "H": 0.9, "F": 14.5}}, "structure": {"cell": {"a": 7.092, "c": 10.974}, "sites": [["Ag", "6b", 0, 0, 0], ["H", "18e", 0.1983, 0, 0.25], ["F", "6a", 0, 0, 0.25], ["F", "18e", 0.3374, 0, 0.25]], "relaxed_in": "r²SCAN", "starting_structure": "a calculated one, made by putting other elements into a structure from the Materials Project or the Crystallography Open Database and relaxing it with the learned potential PET-OMat"}, "ground_state": {"method": "r²SCAN", "program": "our DFT code", "energy_above_hull_meV_per_atom": 0, "magnetic_order": "none"}, "notes_on_the_results": {"notes": ["The remaining notes are on the crystal's structure and ground state.", "The crystal's relaxation moved far from the starting structure."]}, "run_times": {"this_property": ["Our DFT code, r²SCAN single point with Bader charges (16 atoms, 7×7×7 k-mesh): 16 s on 4 vCPUs (Intel Xeon)."]}}